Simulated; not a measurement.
{"formula": "CoMn3O8", "space_group": "R-3m", "property": "Bader charges", "method": {"name": "r²SCAN+U+rVV10 (U = 2.3 eV on Co and 1.7 eV on Mn), with Bader's analysis of the density", "program": "our DFT code", "known_error": "In our tests on over 100 crystals, our DFT code's and VASP's mean charges of an element differed by 0.01 e in the median, and by about 0.3 e at most, in perchlorates, where our DFT code's match a calculation with all the electrons."}, "notes": ["A Bader charge is not an oxidation state: in a salt it's usually smaller, and in an alloy it also counts how the atoms share the space.", "Our own script averages the atoms' charges, and gives any maximum of the density on a bond between two like atoms of a non-metal or metalloid to those atoms.", "The remaining notes are on the crystal's structure and ground state.", "In our tests on oxides, the gap in r²SCAN with a U missed measured ones by 0.5 eV on average, and was about as often too wide as too narrow.", "r²SCAN+U+rVV10 can choose the wrong magnetic order, or give one to a crystal that really has none."], "caution": "The crystal's structure or ground state is in some doubt; see the notes after the results.", "structure": {"cell": {"a": 5.702, "c": 13.215}, "sites": [["Co", "3a", 0, 0, 0], ["Mn", "9e", 0.5, 0, 0], ["O", "6c", 0, 0, 0.2617], ["O", "18h", 0.1654, 0.8346, 0.0713]], "relaxed_in": "r²SCAN+U+rVV10 (U = 2.3 eV on Co and 1.7 eV on Mn)", "starting_structure": "a calculated one from the Alexandria database"}, "values": {"mean_charges_e": {"Co": 1.68, "Mn": 2.0, "O": -0.96}, "mean_basin_volumes_Å3": {"Co": 6.8, "Mn": 6.7, "O": 12.1}}, "ground_state": {"method": "r²SCAN+U+rVV10", "program": "our DFT code", "energy_above_hull_meV_per_atom": 110, "magnetic_order": "ferromagnetic", "kind_of_order_is_decided_in_this_method": false}, "notes_on_the_results": {"notes": ["The remaining notes are on the crystal's structure and ground state.", "Another structure of this formula, one from the Materials Project in space group P6_3mc, lies 9 meV per atom below the crystal.", "The magnetic order is undecided, since the lowest states are too close to rank with confidence.", "The gap depends on the order: in r²SCAN+U+rVV10 and on the same k-points, another state, with opposed spins and no net moment, has a gap that is 0.27 eV wider."]}, "run_times": {"this_property": ["Our DFT code, r²SCAN+U+rVV10 single point with Bader charges (12 atoms, 400 k-points, spin-polarised): 22 s on 16 vCPUs (AMD EPYC)."]}}